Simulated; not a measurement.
{"formula": "K2YNpSe4", "space_group": "P2/m", "property": "Bader charges", "method": {"name": "r²SCAN+rVV10, with Bader's analysis of the density", "program": "our DFT code", "known_error": "In our tests on over 100 crystals, our DFT code's and VASP's mean charges of an element differed by 0.01 e in the median, and by about 0.3 e at most, in perchlorates, where our DFT code's match a calculation with all the electrons."}, "notes": ["A Bader charge is not an oxidation state: in a salt it's usually smaller, and in an alloy it also counts how the atoms share the space.", "Our own script averages the atoms' charges, and gives any maximum of the density on a bond between two like atoms of a non-metal or metalloid to those atoms.", "The values leave out spin–orbit coupling.", "The remaining notes are on the crystal's structure and ground state.", "A partly filled 5f shell has several states in r²SCAN, and a calculation can end in one that is up to 0.1 eV per atom above the lowest, with another gap and another ranking of the magnetic orders.", "The ground state's moments on neptunium are the spins alone, without the orbital moments that spin–orbit coupling brings. The real moments on neptunium, and their order, may be quite different, or they may vanish.", "r²SCAN puts the filled 5f levels of neptunium too high and the empty ones too low, so the real gap may be much wider than r²SCAN's.", "The ground state's two gaps alone don't show whether spin–orbit coupling has inverted the bands.", "With spin–orbit coupling a gap in r²SCAN+rVV10 is usually too narrow, unless the bands are inverted, so it needn't be nearer the real one than the gap without.", "r²SCAN+rVV10 can choose the wrong magnetic order, or give one to a crystal that really has none."], "caution": "The crystal's structure or ground state is in some doubt; see the notes after the results.", "structure": {"cell": {"a": 7.346, "b": 4.241, "c": 7.948, "beta": 107.98}, "sites": [["K", "1a", 0, 0, 0], ["K", "1e", 0.5, 0.5, 0], ["Y", "1f", 0, 0.5, 0.5], ["Np", "1g", 0.5, 0, 0.5], ["Se", "2m", 0.2307, 0, 0.7093], ["Se", "2n", 0.257, 0.5, 0.2885]], "relaxed_in": "r²SCAN+rVV10", "starting_structure": "a calculated one from the Alexandria database"}, "values": {"mean_charges_e": {"K": 0.8, "Y": 1.97, "Np": 1.8, "Se": -1.34}, "mean_basin_volumes_Å3": {"K": 21.3, "Y": 15.5, "Np": 22.2, "Se": 38.8}}, "ground_state": {"method": "r²SCAN+rVV10", "program": "our DFT code", "energy_above_hull_meV_per_atom": 3, "magnetic_order": "ferromagnetic", "kind_of_order_is_decided_in_this_method": false}, "notes_on_the_results": {"notes": ["The remaining notes are on the crystal's structure and ground state.", "The magnetic order is undecided, since the lowest states are too close to rank with confidence.", "The gap depends on the order: in r²SCAN+rVV10 and on the same k-points, another state, with opposed spins and no net moment, has a gap that is 0.36 eV wider."]}, "run_times": {"this_property": ["Our DFT code, r²SCAN+rVV10 single point with Bader charges (8 atoms, 240 k-points, spin-polarised): 39 s on 16 vCPUs (AMD EPYC)."]}}